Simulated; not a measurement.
{"subject": "Segregation of S in place of Cu to the metastable form of the coincidence interface of Al-terminated θ-CuAl2(001) with N-terminated WC-type TaN(0001)", "series": ["Guests in place of Cu at the metastable form of the coincidence interface of Al-terminated θ-CuAl2(001) with N-terminated WC-type TaN(0001), in which the guest changes", "S in place of Cu at the interfaces of CuAl2 (θ phase), in which the other material or the faces that meet changes"], "method": "Plane-wave PAW r²SCAN, at a cutoff of 510 eV, with no spin–orbit coupling, zero-point energy or entropy. The periodic cell has 210 sites and one guest for every 1.08 nm² of the interface, 8.5 Å from its images. Its size is fixed, and its second interface, whose atoms are held, is 13.9 Å away across the CuAl2. The learned potential PET-MAD proposed forms at the interface from 41 starts. r²SCAN relaxed 7 of those forms, mostly the likeliest to be lowest. The perfect crystal, in a cell of 96 sites, was searched likewise. Throughout, the perfect crystal included, the guest replaces one Cu atom. It may prefer another sort of site, which isn't compared here. A guest beside a vacancy wasn't tried, and a large one may lie lower there. Nor was it tried on the sites of the TaN or inside that, where it may lie lower. Relaxations ran to 0.015 eV/Å, looser than the program's default, on 4 k-points with a Gaussian smearing of 0.25 eV. Each energy is a single point on 24 k-points, at a smearing of 0.15 eV, with a search for lower electronic states, extrapolated to no smearing. In those the program solves a few k-points and interpolates to the rest, which isn't its default, and the search's trials take a coarser mesh. The other cells' meshes are about as dense. The other methods are such single points on r²SCAN's lowest structures, scaled to their own volume of CuAl2: PBEsol (480 eV, lengths × 1.0011) and RPBE (480 eV, lengths × 1.0199). Neighbours are an element's atoms up to 1.25 times as far as its nearest. A Bader charge is left out where the program warned that the basins are ill-defined. A segregation energy is a form's energy less that of the guest's lowest form in the perfect crystal, so a negative one means that the interface binds it. Whether the guest would dissolve or precipitate isn't tested.", "known_errors": "In our tests on 6 cases at interfaces, twice the area moved the lowest segregation energy by 0.04 eV on average (8% of the mean size, and at most 0.11 eV), and the change in the work of separation by 0.07 eV on average (8% of the mean size, and at most 0.18 eV). Harder searches on other potentials found a form over 0.05 eV lower, in the bulk or at the interface, in none of 20 random cases, and on the faces in 4 of 20. None of those tests had a compound wire or SiO2. ", "lab_check": "Too few measurements could be compared to pass or fail our segregation energies at interfaces. Against the only one, a loosely measured enthalpy at Al's interface with Al₂O₃, r²SCAN bound the guest too weakly, by 57% of the measured size.", "clean_interface": {"method": "r²SCAN", "surface_cells_of_wire_and_partner": [3, 15], "angle_between_their_shortest_lattice_vectors_deg": 15.0, "wire_strain_percent": 0, "partner_principal_strains_percent": [0.1, -3.7], "wire_thickness_A": 13.9, "partner_thickness_A": 9.8, "wire_atoms_in_a_full_layer": 18, "wire_atoms_added_at_the_interface": 15, "wires_outer_layers": [{"atoms": 14, "spacing_from_the_partners_first_layer_A": 1.09}], "pairs_across_the_interface": {"Al-N": {"shortest_A": 1.87, "within_2.3_A": {"pairs_per_nm2": 38.9, "mean_A": 1.99}}, "Al-Ta": {"shortest_A": 2.94, "within_3.49_A": {"pairs_per_nm2": 38.9, "mean_A": 3.05}}, "Cu-N": {"shortest_A": 3.08}, "Cu-Ta": {"shortest_A": 4.49}}, "work_of_separation_J_m2": 5.51, "parted_face": "The faces keep the interface's own arrangement or number of atoms, so they aren't both perfect.", "work_of_adhesion_against_a_perfect_face_J_m2": 4.86, "work_of_parting_one_layer_within_the_wire_J_m2": 2.47, "found_by": "learned potentials' searches over translations and the number of the wire's formula units, with the lowest forms relaxed in r²SCAN. The orientation and termination were chosen, and the interface was kept sharp.", "antisites": "The clean interface already has Cu on or near sites of the crystal's Al (2.6 to 3.1 Å from the plane) and Al on a site of the crystal's Cu (3.6 Å from the plane). Sites here are named by their atoms in the clean cell. So a guest or vacancy in such an atom's place is really on the other sublattice, and its binding includes that antisite's removal, while the other element in its place restores the crystal's order."}, "doubts": ["Some of these results are doubtful; see the notes after them."], "in_the_perfect_crystal": [{"form": "off its site, with one Cu site left empty 2.8 Å away", "r²SCAN": {"site_without_the_guest": {"neighbours": "2 Cu at a mean 2.40 Å and 8 Al at a mean 2.56 Å", "Voronoi_volume_A3": 12.1}, "guest_off_that_site_A": 2.8, "guest_to_neighbours_A": {"Al": [2.24, 2.24, 2.31, 2.31]}, "guest_Voronoi_volume_A3": 15.3, "largest_move_of_the_host_A": 0.62}}], "at_the_interface": [{"form": "in place of Cu, 2.5 Å from the plane", "such_places_per_nm2": 0.93, "r²SCAN": {"site_without_the_guest": {"neighbours": "6 Al at a mean 2.60 Å and 3 Cu at a mean 2.66 Å", "Voronoi_volume_A3": 16.2}, "guest_off_that_site_A": 1.29, "guest_to_neighbours_A": {"Cu": [2.24, 2.37], "Al": [2.3, 2.73]}, "guest_Voronoi_volume_A3": 18.7, "largest_move_of_the_host_A": 0.61, "guest_Bader_charge_e": -1.21, "segregation_energy_eV": -1.73}}, {"form": "in place of Cu, 2.2 Å from the plane", "such_places_per_nm2": 0.93, "r²SCAN": {"site_without_the_guest": {"neighbours": "1 Cu at a mean 2.46 Å and 8 Al at a mean 2.70 Å", "Voronoi_volume_A3": 14.8}, "guest_off_that_site_A": 0.61, "guest_to_neighbours_A": {"Al": [2.36, 2.38, 2.42, 2.72], "Cu": [2.36], "N": [3.14, 3.14, 3.16]}, "guest_Voronoi_volume_A3": 15.8, "largest_move_of_the_host_A": 0.29, "segregation_energy_eV": -1.7}}, {"form": "in place of Cu, 2.7 Å from the plane (the roomiest site)", "such_places_per_nm2": 0.93, "r²SCAN": {"site_without_the_guest": {"neighbours": "7 Al at a mean 2.71 Å and 4 Cu at a mean 2.90 Å", "Voronoi_volume_A3": 16.6}, "guest_off_that_site_A": 1.05, "guest_to_neighbours_A": {"Cu": [2.25, 2.43], "Al": [2.4, 2.43]}, "guest_Voronoi_volume_A3": 17.9, "largest_move_of_the_host_A": 0.4, "segregation_energy_eV": -1.34}}, {"form": "in place of Cu, 2.5 Å from the plane", "such_places_per_nm2": 0.93, "r²SCAN": {"site_without_the_guest": {"neighbours": "4 Cu at a mean 2.69 Å and 6 Al at a mean 2.56 Å", "Voronoi_volume_A3": 13.6}, "guest_off_that_site_A": 0.38, "guest_to_neighbours_A": {"Al": [2.31, 2.41, 2.47, 2.87], "Cu": [2.35, 2.83], "N": [3.14, 3.17, 3.24]}, "guest_Voronoi_volume_A3": 15.3, "largest_move_of_the_host_A": 0.33, "guest_Bader_charge_e": -1.57, "segregation_energy_eV": -1.21}}, {"form": "in place of Cu, 2.1 Å from the plane (the tightest site)", "such_places_per_nm2": 0.93, "r²SCAN": {"site_without_the_guest": {"neighbours": "6 Al at a mean 2.53 Å, 3 Cu at a mean 2.50 Å and 1 N at a mean 3.08 Å", "Voronoi_volume_A3": 12.8}, "guest_off_that_site_A": 1.18, "guest_to_neighbours_A": {"Cu": [2.2, 2.23], "Al": [2.27, 2.31, 2.66, 2.78], "N": [2.92, 3.2, 3.25]}, "guest_Voronoi_volume_A3": 14.1, "largest_move_of_the_host_A": 0.47, "segregation_energy_eV": -1.04}}, {"form": "in place of Cu, 2.5 Å from the plane", "such_places_per_nm2": 0.93, "r²SCAN": {"site_without_the_guest": {"neighbours": "7 Al at a mean 2.50 Å and 3 Cu at a mean 2.82 Å", "Voronoi_volume_A3": 13.2}, "guest_to_neighbours_A": {"Al": [2.31, 2.33, 2.46, 2.56, 2.71, 2.83], "Cu": [2.96, 2.99, 3.11], "N": [3.11, 3.21, 3.31]}, "guest_Voronoi_volume_A3": 15.1, "largest_move_of_the_host_A": 0.41, "guest_Bader_charge_e": -1.82, "segregation_energy_eV": -0.95}}], "lowest_form": {"segregation_energy_eV": {"r²SCAN": -1.73, "PBEsol": -1.86, "RPBE": -1.43}, "agreement": "The methods agree on the sign. In r²SCAN, PBEsol and RPBE the interface binds the guest. They span 0.43 eV, or 23% of the largest."}, "cohesion": {"method": "The cell is parted between its two materials by 13 Å of vacuum, with a dipole correction, and relaxed. The change in the work of separation is the guest's energy on the faces less that in its lowest form at the interface (Rice and Wang's measure), so a positive one strengthens it and a negative one embrittles it. This is ideal brittle parting, with no plasticity, and it matters only as far as the guest gathers there. r²SCAN relaxed 4 of the potential's forms on the faces. The two materials stay joined at the cell's second interface.", "lab_check": "This sort missed its lab check, of the sign of a guest's effect on adhesion. With the guest in the lowest form that counted on either face, r²SCAN (in some cases r²SCAN+rVV10) had the right sign in 12 of 13 cases where it lowers a measured adhesion, and in 6 of 11 where it raises one (3 of 11 before we found values on oxides' faces unsound, and stopped counting them). With the guest kept on the wire's face those were 9 of 13 and 9 of 11. Most of the measurements are loose, and a bare face can be far more reactive than a real one.", "doubts": ["Some of these results are doubtful; see the notes after them."], "with_the_guest_on_the_face_of_the_wire": {"form": "in place of Cu, 0.2 Å beyond the outermost plane of the face of CuAl2", "r²SCAN": {"site_without_the_guest": {"neighbours": "6 Al at a mean 2.53 Å and 2 Cu at a mean 2.56 Å"}, "guest_off_that_site_A": 1.28, "guest_to_neighbours_A": {"Al": [2.37, 2.37, 2.39]}, "largest_move_of_the_host_A": 1.53, "guest_Bader_charge_e": -1.61, "change_in_work_function_eV": 0.06}}, "with_the_guest_on_the_face_of_the_other_material": "No form there counted, so there's no value, though that parting may be the easier one.", "notes_on_the_results": {"doubts": ["Relaxed again without the guest, the host of the form on the CuAl2 ends in another form, 0.48 eV below the clean parted cell in r²SCAN. The guest's energies there count from that host. If it takes that form only once the guest has gone, they're too high by as much.", "A form on the faces that relaxed about 0.2 eV lower isn't counted, since in it the host slid or rebuilt.", "A form that counts on the faces moves three or more of the host's atoms by over 0.6 Å in this narrow cell, so its energy may depend on the coverage. ", "The host's moves on the faces count from a stored cell, which moves by up to 1.5 Å with no guest.", "The clean CuAl2 parts more easily within itself, so this isn't where the joint would break, and its own atoms may also gain by staying on the other face.", "So its faces are metastable, and the value of a guest that disturbs them is unsure by up to about 1.8 eV."]}}, "structure": {"about": "The lowest form at the interface, relaxed in r²SCAN, in Å, from the guest outwards. The interface is normal to z.", "cell": [[6.001, 6.001, 0.0], [-12.001, 6.001, 0.0], [1.547, -1.258, 23.651]], "atoms": "S 0.00 0.00 0.00; Cu 1.87 -1.13 -0.51; Al -1.60 -1.33 -0.99; Cu 1.33 1.53 -1.23; Al 0.53 -0.52 -2.63; Al -1.96 -1.94 1.99; Al 0.68 -2.67 2.01; Cu -0.77 -3.34 0.09; Al 2.75 -0.61 1.99; Al 0.19 3.46 -0.20; Al -2.54 2.36 -0.27; Cu -3.49 -0.04 -0.08; Cu 3.39 0.82 0.03; Al 2.00 2.05 2.01; N -0.45 -1.56 3.12; N 1.63 0.53 3.11; Al -2.78 0.90 2.05; Al -0.84 2.84 2.07; N -1.29 1.36 3.13; Al -0.76 2.51 -2.55; Al -2.75 0.64 -2.50; Cu -1.62 -1.45 -3.50; Al 1.76 -3.73 -0.27; Al 3.33 0.43 -2.46; Cu 1.31 1.55 -3.69; Cu -3.37 -2.64 0.07; Al 2.41 -2.43 -2.60; Al -0.57 -3.56 -2.37; N 2.35 -2.26 3.02; N -3.21 -0.72 3.07; Al 4.13 -1.79 -0.30; N 0.79 3.30 3.08; Ta 1.15 -1.06 4.50; Ta -1.62 -0.29 4.51; Ta 0.36 1.70 4.51; Al -0.72 0.58 -4.77; Cu -1.69 4.63 -1.27; Al -3.78 -2.43 -2.43; Al -4.72 -1.18 1.94; Cu -4.82 1.62 -1.32; Al 3.52 -3.42 1.95; N 0.38 -4.31 3.10; Al 4.75 1.32 2.06; N 4.39 -0.30 3.09; N 3.58 2.50 3.13; Al 0.43 -2.42 -4.87; N -4.06 2.11 3.01; Al 2.34 -0.46 -4.95; N -2.03 4.13 2.99; Al -3.65 3.75 1.93; Ta -0.83 -3.09 4.57; Ta 3.17 0.91 4.56; Ta -2.45 2.52 4.53; Al -3.67 3.59 -2.55; Al 5.89 0.30 -0.20; Cu 1.36 -4.43 -3.66; Cu -5.91 -0.14 0.09; Cu 4.36 -1.43 -3.78; Al -2.56 2.44 -4.81; Al 0.42 3.61 -4.84; Al -3.66 -0.53 -4.79; Al 5.56 -1.49 2.00; Cu -1.63 4.59 -3.71; N -0.44 -1.48 5.97; Al -5.63 1.68 1.90; Al -5.65 -0.43 -2.47; N 1.55 0.52 5.97; Cu -4.70 1.57 -3.76; N -1.24 1.32 5.96; Ta -3.63 -2.29 4.56; Ta 1.97 -3.88 4.53; Al 3.38 2.54 -4.66; Ta 3.96 -1.88 4.53; Ta -4.44 0.51 4.53; Al -5.19 3.75 -0.28; Ta -0.43 4.52 4.52; Cu 1.38 1.64 -6.11; Cu -1.63 -1.61 -6.06; N 3.18 -5.07 3.04; N 5.17 -3.10 3.04; N -6.03 0.11 3.09; Al 5.30 -3.36 -2.60; Al 3.29 -5.39 -2.51; N 2.35 -2.28 5.96; N -3.24 -0.68 5.97; N 0.76 3.31 5.97; Al 3.45 -3.42 -4.93; Al 6.39 -0.57 -2.63; Al 0.40 -0.46 -6.96; Al 5.28 0.71 -4.78; N 0.37 -4.28 5.98; N 4.36 -0.29 5.98; N 3.56 2.52 6.00; Al -2.41 0.58 -7.03; N -4.05 2.11 5.96; Ta 5.97 0.11 4.55; N -2.04 4.12 5.96; Ta 1.16 -1.08 7.43; Ta -1.64 -0.28 7.44; Cu 1.44 -4.33 -6.11; Ta 0.36 1.72 7.45; Al -7.53 1.50 -0.34; Cu -1.56 4.50 -6.09; Cu 4.34 -1.25 -6.30; Cu -4.58 1.40 -6.17; Al 7.57 0.53 2.00; N 7.17 -1.09 3.06; Al -7.64 -0.27 1.92; Ta 4.77 -4.69 4.52; Al -0.37 2.83 -7.56; Al 3.67 1.10 -7.14; Ta -0.84 -3.08 7.45; Ta 3.16 0.92 7.45; Al -3.72 5.45 -4.77; Ta -2.44 2.52 7.42; Al -6.64 0.58 -4.89; Al 2.46 -2.47 -7.50; Al -5.70 3.50 -5.07; Al -3.76 -2.26 -7.20; N 3.16 -5.08 5.96; N 5.16 -3.09 5.95; Cu 8.47 -0.27 -0.11; N -6.04 0.12 5.96; Al -0.18 -3.27 -7.87; Ta 6.76 -2.69 4.51; Ta -3.64 -2.28 7.45; Ta 1.96 -3.88 7.43; Ta 3.95 -1.89 7.42; Al -3.63 3.52 -6.99; Ta -4.44 0.51 7.43; Ta -0.44 4.51 7.42; Cu 1.58 1.49 -8.60; Cu -1.87 -1.51 -8.66; Cu -0.79 0.65 -8.93; N -0.45 -1.47 8.88; N 1.55 0.52 8.88; N -1.25 1.32 8.88; Cu 0.91 -1.25 -9.07; N 7.17 -1.09 5.95; N 2.35 -2.28 8.85; N -3.24 -0.68 8.88; N 0.76 3.30 8.88; Ta 5.96 0.12 7.42; Al -5.72 -0.28 -7.64; Al 6.66 -0.46 -6.88; Cu 3.29 -0.60 -9.03; Al -2.54 2.36 -9.16; N 0.36 -4.28 8.86; N 4.35 -0.28 8.84; Ta 8.77 -0.68 4.52; N 3.55 2.53 8.88; N -4.05 2.12 8.84; Cu -1.83 4.77 -8.54; N -2.06 4.13 8.84; Ta 4.76 -4.69 7.42; Cu 1.88 -4.80 -8.60; Al 5.19 -2.39 -8.27; Cu -4.97 1.95 -8.59; Ta 6.76 -2.69 7.40; Ta 1.15 -1.07 10.34; Cu 5.54 0.30 -8.91; Ta -1.64 -0.28 10.36; Cu -0.28 2.69 -10.16; Ta 0.36 1.71 10.41; N 5.14 -3.08 8.83; N 3.16 -5.08 8.86; N -6.04 0.11 8.85; Ta -0.85 -3.10 10.35; Ta 3.16 0.93 10.35; Al 2.21 3.44 -10.11; Al -8.44 0.67 -6.88; Ta -2.48 2.57 10.32; Al -3.15 0.05 -10.50; Al 1.27 0.66 -10.91; Al -0.84 -1.50 -10.91; Ta 3.97 -1.88 10.31; Ta 1.97 -3.91 10.34; Al -4.33 4.71 -9.23; Ta -3.63 -2.29 10.39; Ta -0.45 4.50 10.30; Ta -4.48 0.53 10.34; Al 2.11 -2.22 -10.92; N 7.15 -1.07 8.83; Ta 8.76 -0.68 7.42; Cu -7.46 1.32 -8.97; Al 4.41 1.35 -10.80; Cu -2.42 4.16 -10.78; N 1.61 0.49 11.70; N -1.36 1.35 11.67; N -0.42 -1.53 11.72; Ta 5.94 0.12 10.28; Al -4.51 2.39 -10.95; Al 5.19 -1.40 -10.83; N 0.77 3.37 11.70; N 2.37 -2.28 11.76; Ta 4.79 -4.69 10.32; N -2.43 -3.47 11.69; N 4.37 -0.27 11.70; N 0.36 -4.33 11.75; N -2.06 4.19 11.64; Ta 6.73 -2.67 10.25; N -4.12 2.18 11.68; Al -6.44 0.12 -10.88; N -4.78 0.60 -11.74; N 5.17 -3.08 11.68; N 3.23 -5.05 11.75; N -6.06 0.04 11.72; Ta 8.72 -0.67 10.36; N 7.06 -1.08 11.66; Al -9.26 0.94 -10.93"}, "notes_on_the_results": {"doubts": ["The clean interface is only metastable. "]}, "run_times": ["relaxations with the learned potential PET-MAD, which propose the guest's sites, 3 runs (96 to 210 atoms): 96 to 2,837 s each on 16 vCPUs (AMD EPYC, Intel Xeon).", "r²SCAN relaxation, 7 runs (96 atoms): 94 to 540 s each on 8 vCPUs (AMD EPYC, Intel Xeon).", "r²SCAN single point, with a search for lower electronic states, in the DFT code, 2 runs (96 atoms): 273 to 359 s each on 8 vCPUs (AMD EPYC).", "PBEsol stresses of the perfect crystal, for its lattice, in the DFT code (6 atoms): 51 s on 16 vCPUs (AMD EPYC).", "PBEsol single point, with a search for lower electronic states, in the DFT code, 2 runs (96 atoms): 176 to 186 s each on 8 vCPUs (AMD EPYC, Intel Xeon).", "RPBE stresses of the perfect crystal, for its lattice, in the DFT code (6 atoms): 49 s on 16 vCPUs (AMD EPYC).", "RPBE single point, with a search for lower electronic states, in the DFT code, 2 runs (96 atoms): 177 to 235 s each on 8 vCPUs (AMD EPYC).", "r²SCAN relaxation, 11 runs (210 atoms): 417 to 1,173 s each on 16 vCPUs (AMD EPYC, AMD EPYC 9755, Intel Xeon).", "r²SCAN single point, with a search for lower electronic states, in the DFT code, 5 runs (210 atoms): 1,102 to 2,918 s each on 16 vCPUs (AMD EPYC, AMD EPYC 9755, Intel Xeon).", "r²SCAN single point, with a search for lower electronic states, in the DFT code, 4 runs (210 atoms): 58 to 166 s each on one H100.", "PBEsol single point, with a search for lower electronic states, in the DFT code (210 atoms): 710 s on 16 vCPUs (AMD EPYC).", "PBEsol single point, with a search for lower electronic states, in the DFT code, 2 runs (210 atoms): 39 to 62 s each on one H200.", "RPBE single point, with a search for lower electronic states, in the DFT code (210 atoms): 803 s on 16 vCPUs (AMD EPYC).", "RPBE single point, with a search for lower electronic states, in the DFT code, 2 runs (210 atoms): 31 to 64 s each on one H200.", "r²SCAN relaxation (210 atoms): 38 s on one H200.", "r²SCAN relaxation, 8 runs (210 atoms): 25 to 50 s each on one H100.", "r²SCAN single point, with a search for lower electronic states, in the DFT code (210 atoms): 153 s on one H200.", "PBEsol single point, with a search for lower electronic states, in the DFT code, 2 runs (210 atoms): 63 to 80 s each on one H100.", "RPBE single point, with a search for lower electronic states, in the DFT code, 2 runs (210 atoms): 69 to 72 s each on one H100."]}